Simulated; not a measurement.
{"material": "MnCu₂Al on GaN(000-1)", "family": "contacts to nitride semiconductors", "design": {"semiconductor": "GaN", "face": "(000-1)", "contact": "MnCu2Al"}, "method": "Our DFT code. The contact is strained by up to 7% to fit the semiconductor's face, in up to eight orientations. For each, the learned potential PET-MAD searches where the two crystals end and how their outer atoms lie. Cells are ranked by its interface energy plus its energy for straining 1 nm of the contact. The lowest four, of those within 0.4 J/m² of the lowest, are relaxed in r²SCAN with PAW at 480 eV. Each alternates semiconductor and contact, with no vacuum and two interfaces, which are searched separately. Unless the face is polar, its barrier is the mean of the two. The electrostatic potential in the semiconductor's middle places the bulk's HSE06 band edges against r²SCAN's Fermi level, and the result is the mean over the cells. A cell's k-mesh is shifted to leave out the zone's centre and its other high-symmetry points, so that r²SCAN's narrow gap holds the Fermi level back less. VASP supplied the edges' small steps from the k-mesh to the true extrema, and the valence edge's rise by spin–orbit coupling.", "check_against_measurements": {"summary": "This method failed its comparison with measurements on such contacts. Against published electron barriers of 13 contacts on GaN and AlN, it was 1.16 eV off (root mean square), though studies of n-type and p-type layers differ by more than that among themselves. Within one study, the difference between two contacts was 1.00 eV off, which is worse than the 0.42 eV of predicting none. AlGaN₂, BN, most compounds and interface energies are unchecked. That comparison came before the search was made to favour stoichiometric faces, and a rerun of most of its cases was still worse than predicting none. The calculated gaps of GaN and AlN are 3.15 and 5.61 eV, against a measured 3.43 (Liu et al., MRS Proceedings) and 6.02 (Physical Review B 82, 075208, 2010). So these values are this method's, and aren't known to be a real contact's.", "properties": {}}, "no_result": "1 of its 1 cells gave no result, as their electrons didn't reach self-consistency, their distances or energies were impossible, or their runs were lost.", "run_times": ["structure search with the learned potential PET-MAD (187 atoms): 692 s on 16 vCPUs (Intel Xeon)."]}